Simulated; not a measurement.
{"formula": "Cd2ZnTe3", "space_group": "Cc", "property": "Seebeck coefficient against doping and temperature", "of": {"carriers": "holes"}, "method": {"name": "Boltzmann equation at a constant relaxation time, on r²SCAN's bands with spin–orbit coupling and without rVV10", "program": "The DFT code and BoltzTraP2 26.3.1", "known_error": "In our only tests with gaps over 1 eV in r²SCAN, on three oxides and TiCoSb, whose gaps reach 2.2 eV, it fell short of all 14 measured coefficients, typically by a third."}, "notes": ["BoltzTraP2 interpolated the bands from 245 k-points that symmetry leaves distinct, and misses further points near the edges by about 1 meV.", "Each mass is that of one parabolic band with as many holes and the same conductivity or Seebeck coefficient.", "The values without an axis are for grains of all orientations side by side. In so low a symmetry the axes are the conductivity's principal ones, which are found anew at each doping and temperature.", "While one sign of carrier conducts, the coefficient depends on how the relaxation time changes with energy, and not on its length. The second set of values has scattering in proportion to the density of states, which in doped crystals missed measurements by more, nearly always falling short, and sometimes had the wrong sign.", "The highest power factor is sought among the dopings of 10¹⁷ to 10²¹ per cm³ that give the coefficient the carriers' own sign, and leave the Fermi level within 0.5 eV of the gap.", "Doping only moves the Fermi level in the static crystal's bands, which is crude at 10²¹ per cm³. Phonon drag and polarons are left out, and whether the crystal can be so doped or so heated isn't calculated.", "The remaining notes are on the crystal's structure and ground state.", "The gap in r²SCAN+rVV10 is typically 20 to 30% too narrow, by our tests.", "With spin–orbit coupling a gap in r²SCAN+rVV10 is usually too narrow, so it needn't be nearer the real one than the gap without."], "caution": "Some of these results are doubtful; see the notes after them.", "values": {"net_doping_per_cm3": [1e+18, 1e+19, 1e+20, 1e+21], "seebeck_coefficient_microvolt_per_K": {"300 K": [465, 271, 106, 32], "600 K": [561, 364, 180, 60], "900 K": [618, 422, 232, 85]}, "seebeck_coefficient_with_scattering_by_density_of_states_microvolt_per_K": {"300 K": [404, 216, 68, 11], "600 K": [500, 305, 126, 21], "900 K": [512, 358, 170, 33]}, "seebeck_coefficient_by_axis_microvolt_per_K": {"best conducting": {"300 K": [461, 268, 105, 31], "600 K": [559, 362, 180, 63], "900 K": [618, 423, 234, 91]}, "second": {"300 K": [467, 272, 106, 32], "600 K": [562, 365, 180, 59], "900 K": [618, 422, 232, 84]}, "third": {"300 K": [468, 273, 106, 32], "600 K": [562, 364, 180, 58], "900 K": [617, 422, 231, 81]}}, "conductivity_over_relaxation_time_1e18_per_ohm_m_s": {"300 K": [0.053, 0.52, 5.0, 39], "600 K": [0.049, 0.49, 4.7, 38], "900 K": [0.046, 0.46, 4.4, 37]}, "conductivity_over_relaxation_time_by_axis_1e18_per_ohm_m_s": {"best conducting": {"300 K": [0.054, 0.54, 5.0, 40], "600 K": [0.05, 0.49, 4.7, 39], "900 K": [0.046, 0.46, 4.5, 38]}, "second": {"300 K": [0.052, 0.52, 5.0, 40], "600 K": [0.049, 0.49, 4.7, 39], "900 K": [0.046, 0.46, 4.5, 37]}, "third": {"300 K": [0.051, 0.51, 4.9, 39], "600 K": [0.048, 0.48, 4.7, 38], "900 K": [0.045, 0.45, 4.4, 36]}}, "undoped_seebeck_coefficient_microvolt_per_K": {"600 K": -636, "900 K": -412}, "undoped_seebeck_coefficient_with_scattering_by_density_of_states_microvolt_per_K": {"600 K": -934, "900 K": -621}, "undoped_seebeck_coefficient_by_axis_microvolt_per_K": {"best conducting": {"600 K": -638, "900 K": -413}, "second": {"600 K": -642, "900 K": -416}, "third": {"600 K": -630, "900 K": -408}}, "undoped_conductivity_over_relaxation_time_1e18_per_ohm_m_s": {"600 K": 6.3e-05, "900 K": 0.0043}, "undoped_conductivity_over_relaxation_time_by_axis_1e18_per_ohm_m_s": {"best conducting": {"600 K": 6.3e-05, "900 K": 0.0043}, "second": {"600 K": 6.3e-05, "900 K": 0.0043}, "third": {"600 K": 6.3e-05, "900 K": 0.0043}}, "undoped_carriers_of_each_sign_per_cm3": {"600 K": 220000000000000.0, "900 K": 1.6e+16}, "fermi_level_below_the_valence_band_top_eV": {"300 K": [-0.07, -0.01, 0.09, 0.37], "600 K": [-0.2, -0.08, 0.06, 0.36], "900 K": [-0.36, -0.18, 0.02, 0.34]}, "conductivity_mass_in_electron_masses": {"300 K": [0.54, 0.54, 0.57, 0.72], "600 K": [0.57, 0.58, 0.6, 0.73], "900 K": [0.62, 0.62, 0.63, 0.77]}, "seebeck_mass_in_electron_masses": {"300 K": [0.8, 0.81, 0.83, 1.1], "600 K": [0.84, 0.85, 0.87, 1.0], "900 K": [0.89, 0.89, 0.91, 1.0]}, "highest_power_factor_over_relaxation_time_1e10_W_per_m_K2_s": {"300 K": 5.7, "600 K": 16, "900 K": 30}, "doping_at_that_power_factor_per_cm3": {"300 K": 6e+19, "600 K": 2e+20, "900 K": 4e+20}, "seebeck_coefficient_at_that_power_factor_microvolt_per_K": {"300 K": 133, "600 K": 123, "900 K": 131}, "gap_of_these_bands_eV": 1.12}, "structure": {"cell": {"a": 7.791, "b": 13.542, "c": 7.771, "beta": 109.16}, "sites": [["Cd", "4a", 0, 0.0845, 0], ["Cd", "4a", 0.0022, 0.2542, 0.4994], ["Zn", "4a", 0.0006, 0.4203, 0.9987], ["Te", "4a", 0.1166, 0.4253, 0.3602], ["Te", "4a", 0.1208, 0.2601, 0.8823], ["Te", "4a", 0.1423, 0.0843, 0.3832]], "relaxed_in": "r²SCAN+rVV10", "starting_structure": "a calculated one from the Alexandria database"}, "ground_state": {"method": "r²SCAN+rVV10", "program": "dft", "energy_above_hull_meV_per_atom": 4, "magnetic_order": "none"}, "notes_on_the_results": {"notes": ["The bands have a gap of 1.12 eV, against a gap of 1.38 eV without spin–orbit coupling.", "Within 0.3 eV of their top, the valence bands have maxima at Γ (one valley, shared by 2 bands).", "The undoped values hang on the gap, and the coefficient above all on the assumption that electrons and holes have the same relaxation time. At 600 and 900 K they hold only for a perfect crystal, since a real one's defects can outnumber so few carriers. At 600 K the coefficient can be tens of μV/K off, since the sums count no state over 18 kT from the Fermi level. At 300 K the gap is too wide for the sums to give them."]}, "run_times": {"this_property": ["r²SCAN single point, 2 runs (12 atoms): 16 s (3×3×3 k-mesh) and 49 s (108 k-points) on 4 vCPUs (AMD EPYC).", "r²SCAN single point with band energies (12 atoms, 3×3×3 k-mesh, bands at 80 k-points): 20 s on 16 vCPUs (AMD EPYC).", "r²SCAN single point with band energies (12 atoms, 3×3×3 k-mesh, bands at 5 k-points): 19 s on 4 vCPUs (AMD EPYC).", "r²SCAN+SOC single point with band energies, 4 runs (12 atoms, 3×3×3 k-mesh): from 39 s (bands at 38 k-points) to 1.8 min (bands at 107 k-points) on 16 vCPUs (AMD EPYC), summing to 4.8 min.", "BoltzTraP2, band interpolation and Boltzmann transport (12 atoms, 12 bands, 245 irreducible k-points): 11 s on 4 vCPUs (Intel Xeon).", "BoltzTraP2, band interpolation and search for valleys (12 atoms, 12 bands, 245 irreducible k-points): 8 s on 4 vCPUs (Intel Xeon).", "Together these used 88 vCPU-minutes."]}}